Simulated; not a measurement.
{"formula": "Fr2NaAl3F12", "space_group": "R-3m", "property": "spin–orbit splittings at the band edges", "method": {"name": "r²SCAN with spin–orbit coupling", "program": "dft", "known_error": "In our tests on 11 semiconductors with no atom heavier than tellurium, r²SCAN's split-off energies were typically 5% under the measured ones (in Carrier and Wei, arXiv:cond-mat/0403409), while its gaps are usually too narrow, and its spin splittings have had only one test against measurement (Sakano et al., arXiv:1205.3005)."}, "notes": ["The bands, and so the gap, were made self-consistent with spin–orbit coupling, with no atom moved.", "The crystal has an inversion, which with time reversal keeps every level twofold, so no band's spins are split.", "The remaining notes are on the crystal's structure and ground state.", "Nearly all the compounds of Fr from which the hull is built are copies of like elements' compounds, so a missing competing phase is likelier than usual.", "The gap of a halide in r²SCAN is typically 25 to 35% too narrow, by our tests."], "values": {"r²SCAN_gap_without_the_coupling_eV": 7.82, "r²SCAN_gap_with_the_coupling_eV": 7.76, "valence_top_at": "Γ", "conduction_bottom_at": "Γ", "valence_spin_splitting_meV": 0, "valence_spin_splitting_coefficient_α_eV_Å": 0, "conduction_spin_splitting_meV": 0, "conduction_spin_splitting_coefficient_α_eV_Å": 0}, "structure": {"cell": {"a": 7.041, "c": 18.478}, "sites": [["Fr", "6c", 0, 0, 0.3784], ["Na", "3a", 0, 0, 0], ["Al", "9d", 0.5, 0, 0.5], ["F", "18h", 0.1246, 0.8754, 0.1742], ["F", "18h", 0.1519, 0.8481, 0.928]], "relaxed_in": "r²SCAN", "starting_structure": "a guess, made by putting other elements into another crystal's structure, with its cell estimated from like compounds, by learned potentials and a fit to DFT's volumes"}, "ground_state": {"method": "r²SCAN", "program": "dft", "energy_above_hull_meV_per_atom": 0, "magnetic_order": "none"}, "notes_on_the_results": {"notes": ["Without the coupling, neither edge is a threefold level that lies clear of the other bands, so no split-off energy is given."]}, "run_times": {"this_property": ["r²SCAN+SOC single point with band energies (18 atoms, 50 k-points, with a search for the band edges over many further k-points): 2.0 min on 16 vCPUs (Intel Xeon)."]}}